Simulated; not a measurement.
{"formula": "CuInGa", "space_group": "Pmmm", "property": "optical response and colour of a metal", "method": {"name": "r²SCAN", "program": "dft", "known_error": "In our tests on 21 metals, its reflectance near 633 nm missed the measured one by 4 percentage points in the median, but by 19 to 28 in copper, TiN and AuAl₂, and in an earlier test by 38 in VN."}, "notes": ["The spectrum is that of independent particles, without local fields or spin–orbit coupling. The free electrons' damping isn't calculated, but taken as 0.1 eV. The transitions between bands are smeared by 0.1 eV, and their lifetimes, which would smooth peaks and dips, are left out.", "A reflectance is a flat surface's at normal incidence, and the colour is that of its mirror reflection in daylight. They and ε are means over polarisations. The film is free-standing and has that mean ε, and the sunlight is AM1.5G. The sphere is far smaller than the wavelength, and a value for a range is a mean over photon energy.", "r²SCAN puts the filled d bands of Cu too high, so any transitions from them begin too low, in a true metal by some tenths of an eV.", "The lowest plasmon is taken as the first energy at which ε₁ rises through zero with an ε₂ under 2, or under 5 if that zero is sharp. The strongest peak of energy loss can lie far higher. Over 8 eV ε₁ often grazes zero, so the plasmon can be many eV wide, and another zero could have counted. Its energy hasn't been tested against measurement."], "values": {"unscreened_plasma_energy_of_free_electrons_eV": 6.71, "least_unscreened_plasma_energy_over_polarisations_eV": 6.34, "polarisation_of_plasmon_and_onset": "along a", "lowest_plasmon_eV": 13.11, "interband_onset_eV": null, "reflectance_percent": {"450 nm": 74, "550 nm": 75, "633 nm": 74, "650 nm": 73}, "permittivity_at_633_nm": {"ε1": -21, "ε2": 43}, "interband_ε2": {"0.5 eV": 71, "0.75 eV": 35, "1 eV": 29, "1.25 eV": 37, "1.5 eV": 44, "2 eV": 40, "3 eV": 12, "5 eV": 4.7}, "plasmonic_quality_−ε1/ε2_at_633_nm": 0.48, "colour_CIELAB": {"L*": 89, "a*": -1, "b*": 0, "C*": 1}, "sunlight_absorbed_by_an_opaque_piece_percent": 27, "daylight_through_a_10_nm_film_percent": 10, "width_of_hyperbolic_range_eV": 0.0, "absorption_of_a_small_sphere_in_water_um2_per_um3": {"400 to 700 nm": 7.9, "700 to 1350 nm": 3.2}, "mean_interband_ε2_from_800_to_2500_nm": 39}, "structure": {"cell": {"a": 2.949, "b": 5.957, "c": 6.114}, "sites": [["Cu", "2q", 0, 0, 0.2928], ["In", "2o", 0.5, 0.2619, 0], ["Ga", "2p", 0.5, 0.2868, 0.5]], "relaxed_in": "r²SCAN", "starting_structure": "a calculated one from the Alexandria database"}, "ground_state": {"method": "r²SCAN", "program": "dft", "energy_above_hull_meV_per_atom": 64, "magnetic_order": "none"}, "notes_on_the_results": {"notes": ["The free electrons' plasma energy is 6.71 eV (7.3 along a, 6.5 along b and 6.3 along c). The plasmon is given for light polarised along a, where the crystal conducts best. With the transitions between bands, the lowest plasmon lies at 13.11 eV, where that polarisation's ε₁ rises through zero and ε₂, with the free electrons' part, is 0.35.", "Up to 8 eV, the mean ε₂ of the transitions between bands has a local peak of 49 at 1.7 eV. For light polarised along a, the ε₂ of the transitions between bands is already over 1 at 0.3 eV, the lowest energy that is looked at, so no onset is given. A clear window, in which it stays under 1 just above the plasmon, is looked for only where the plasmon lies under 5 eV.", "At 633 nm, depending on the polarisation, it reflects 71% along a, 77% along b and 73% along c, a contrast of 6 points.", "The absorption of a small sphere of it in water has no strong, clear peak between 0.5 and 5 eV, but rises to 92 μm² per μm³ by 5 eV. The sphere's plasmon needs ε₁ near −3.5 and a small ε₂.", "From 1.03 eV to 1.77 eV, ε₁ is negative for one polarisation and positive for another. But to count as hyperbolic it has to be larger in size than ε₂ in both, and no such range is 0.05 eV wide. Within that stretch it comes nearest at 1.30 eV, where ε is −15 + 30i along a, 15 + 32i along b and −4.5 + 60i along c."]}, "run_times": {"this_property": ["r²SCAN single point with independent-particle optics (6 atoms, 550 k-points, 275-point k-mesh for the optics, 80 bands, k·p interpolation between the k-points): 91 s on 4 vCPUs (Intel Xeon)."]}}